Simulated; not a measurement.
{"title": "Selective deposition: a molecule's loss from a full layer of EtOH [ethanol] on bare Co(0001), by heat", "notation": "A star marks what is bound to the surface. Where an atom or a bond is called the face's, it may be the layer's.", "scope": "Only a few sorts of loss were searched, and “the by-product” is whatever leaves the layer. The molecule's going back as it came isn't among them. What a scission leaves on the metal wasn't followed further. No other isomer of what leaves was searched.", "series": [{"series": "Selective deposition: a molecule's loss from a layer of EtOH [ethanol] on each surface, by heat", "what_changes": "the surface"}, {"series": "Selective deposition: a molecule's loss from a layer of each inhibitor on bare Co(0001), by heat", "what_changes": "the inhibitor"}], "method": {"slab": "The slab was cut from the bulk crystal, with 4 atomic layers. The lowest 2 are held at the bulk's places. Its pattern was then repeated in a wider cell. It carries a layer of C₂H₅O from EtOH, held by O–Co bonds (EtOH → C₂H₅O* + ½ H₂), with 8 in the cell, or 5.4 per nm². Learned potentials proposed that packing, and it's full by our own criterion. For each sort of loss up to three molecules were tried, from the half that the potential finds better held (or the nearest pairs, for a disulfide), and the easiest is given. A weaker one may go sooner, and the last ones later. For this record DFT relaxed all but the 56 held atoms of the slab's 176 (Co₁₁₂C₁₆H₄₀O₈), in a periodic cell of 13.03 by 13.03 Å at 120° (1.47 nm²) that is 27.5 Å high.", "dft": "Plane-wave PAW DFT in our DFT code, with a cutoff of 540 eV (around which the plane waves fade out), a 2×2 mesh of k-points shifted from Γ by 0.5 and 0.5 of a step, Gaussian smearing of 0.2 eV and a dipole correction. Each gas is one molecule in a box, at the same cutoff. Structures were converged on r²SCAN+rVV10's own forces, to 0.03 eV/Å unless a doubt says otherwise, by our optimiser, in which a learned potential only chooses the next point. Each energy is then a single point with a search for lower electronic states, magnetic ones included. That search keeps the slab's magnetic order.", "search_for_reactions": "The sorts of reaction were chosen by rule, from the molecule's groups and the face's sites. Each was searched with the potential PET-MAD (PET-MAD-S 1.6, learned from r²SCAN without spin), with D3(BJ) added, from many conformers at a few sites of each kind, by climbing from half-made bonds and by driving them. DFT followed the likeliest paths of the likeliest sorts, going by their tops and by how firmly their products are held. A product is its own path's, and a lower one may lie at another site. A saddle has a negative curvature in DFT, and was followed down on both sides. No barrier was searched for between the layer and a path's own start. A lower path, or another reaction altogether, may exist.", "warnings": "The optimiser's points go through the program's interface for dynamics, which can warn of a trajectory's energy whenever the search jumps to an unrelated structure. A real change of electronic state at a given structure shows against its single point, and is then listed as a doubt.", "states": "All of these are r²SCAN+rVV10's, unless a key names another method. An atom's number is its place in the cell, and a bonded neighbour is any atom within about 1.3 times the sum of the covalent radii, which at a saddle can be a mere contact. Energies count from the surface before the step, with any arriving gas far away. An imaginary wavenumber is from DFT's curvature along a direction that the optimiser's model gave, so its size is a lower limit. Atoms' moments are Hirshfeld's. Where a molecule has no bound empty level, its LUMO is a state of its box. The dipole is the whole cell's, and is positive where its positive end is on top. Lists of vibrations hold the other atoms still, and so can give a smaller imaginary one. Positions are those of the molecule and the atoms that hold it, with the vacuum along +z."}, "known_errors": ["This method's transition states missed our check against measurements: r²SCAN+rVV10 put 18 of 19, mostly of small molecules on silicon and metals, lower against the gas than experiments do, and was off by 0.38 eV on average (76% of their mean size, or 3.7 decades in a rate at 250 °C), and rev-vdW-DF2 by 0.30 eV (59%). A second check judged r²SCAN+rVV10's mean errors by pass marks that we fixed beforehand. Its measurements are mostly of small molecules, and its desorptions mostly of weakly bound ones, near 200 K. The 55 free-energy barriers to desorption from metals were 22% off, mostly too high, which passes, but is no better than guessing one value for all (rev-vdW-DF2 was 30% off, mostly too low, and misses). Without Au and Ag r²SCAN+rVV10's error is 32%, which would miss. The 31 on bare oxides and graphite were 18% off, which passes (rev-vdW-DF2 was 29% off, and misses). The 20 prefactors of desorption were 1.5 decades off, mostly too high, which only just passes, but is no better than guessing one value for all. The 16 free-energy barriers to a first reaction on metals were 26% off, mostly too low, which misses (rev-vdW-DF2 was 26% off, mostly too low, and misses). The 14 free-energy barriers to a layer's decomposition on metals were 51% off, mostly too high, which misses, and is no better than guessing one value for all (rev-vdW-DF2 was 50% off, and misses). The worst was four times too high, in a perfect layer that left its fragments no free site, and 3 more layers gave no value. The 10 chances that a precursor reacts at a collision were 4.2 decades off, too high in 8, which misses, and is no better than guessing one value for all (rev-vdW-DF2 was 4.0 decades off, too high in 8, and misses). About half of those references are our estimates from the dose that saturates a face, whereas the calculation is for its best site. The 12 chances that H₂ or CH₄ reacts at a collision with a metal were 1.6 decades off, too high in 12, which passes (rev-vdW-DF2 was 1.0 decades off, too high in 10, and passes). The 43 full layers' densities were 27% off, which misses. On metals the outcome was right for 42 of 43 molecules that react on heating, and 18 of 27 that leave whole, which misses. Another 5 of its slowest cases hadn't ended. No rate was checked for a precursor of Mo, Ru or Hf, on a native oxide, or for any precursor on a layer.", "Four cases with cobalt's spin, three of them on its oxide, were repeated in VASP as r²SCAN+rVV10 single points. Of their 14 energies, 12 agree within 0.03 eV (by 1% of their mean size, on average). The other two are 0.4 and 1.1 eV higher in VASP (32% and 24%), which kept another spin in the first, and probably another electronic state in the second. Two repeats on the metal didn't finish.", "Outside the rates, energies are electronic ones, extrapolated to no smearing, with no zero-point, thermal or entropy terms and no spin–orbit coupling. They hold for this slab and coverage, and the slab's size wasn't varied for this case.", "The layer is one small, perfect patch, and its neighbours' rearranging adds noise to every energy. A molecule beside a gap, a step or an earlier loss may go much sooner. One that has made further bonds to the face or to its neighbours, which this layer leaves out, may go much later.", "These are calculated steps on ideal slabs, and no forecast of whether or where a film grows, even where the methods agree. A rule that we built on such steps called 22 of 50 published cases of selective deposition rightly (44%), where always saying “no selectivity” gets 25."], "doubts": ["Some of these results are doubtful; see the notes after them."], "reactions": [{"sort": "loss of a β hydrogen", "equation": "C₂H₅O* → C₂H₄O + H*", "reacting_bonds": {"where_the_path's_search_began": "with that hydrogen brought to a Co atom bonded to nine Co and one O, for the first molecule that was tried", "bonds_to_break": ["C154–H159"], "pairs_that_the_search_drew_together": ["H159–Co92"], "bonds_free_to_break_or_stay": ["O155–Co92", "O155–Co93", "O155–Co97"]}, "outcome": "One saddle was found on the path.", "values": [{"quantity": "energy of the highest saddle, from the surface before it", "eV": {"r²SCAN+rVV10": 0.97, "optB88-vdW": 1.08, "rev-vdW-DF2": 0.96, "RPBE": 1.14}}, {"quantity": "reaction energy with all the products on the surface, from the surface before it", "eV": {"r²SCAN+rVV10": 0.76, "optB88-vdW": 0.77, "rev-vdW-DF2": 0.68, "RPBE": 0.88}}, {"quantity": "reaction energy with the by-product in the gas, from the surface before it", "eV": {"r²SCAN+rVV10": 1.37, "optB88-vdW": 1.22, "rev-vdW-DF2": 1.07, "RPBE": -0.15}}, {"quantity": "desorption energy of the by-product, which includes the surface's relaxation afterwards, with no barrier searched for", "eV": {"r²SCAN+rVV10": 0.61, "optB88-vdW": 0.45, "rev-vdW-DF2": 0.39, "RPBE": -1.03}}], "states": [{"state": "the path's start", "is": "a minimum", "energy_eV": 0.22, "lengths_Å": {"C154–H159": 1.1, "H159–Co92": 2.58, "O155–Co92": 2.02, "O155–Co93": 2.0, "O155–Co97": 2.05}}, {"state": "the saddle", "is": "a saddle", "energy_eV": 0.97, "lengths_Å": {"C154–H159": 1.63, "H159–Co92": 1.57, "O155–Co92": 2.11, "O155–Co93": 2.02, "O155–Co97": 2.02}, "imaginary_wavenumber_per_cm": 881, "bonded_neighbours_Å": {"Co92": "H159 1.57, C154 2.09, O155 2.11, 9 Co at 2.39 to 2.53", "Co93": "O155 2.02, 9 Co at 2.38 to 2.55", "Co97": "O155 2.02, 9 Co at 2.38 to 2.55", "C154": "H160 1.09, O155 1.37, C153 1.50, Co92 2.09", "O155": "C154 1.37, Co93 2.02, Co97 2.02, Co92 2.11", "H159": "Co92 1.57"}, "bader_charges_e": {"Co92": 0.16, "Co93": 0.18, "Co97": 0.18, "C154": 0.51, "O155": -1.17, "H159": -0.14}, "moments_muB": {"cell": 202.54, "Co92": 1.53, "Co93": 1.86, "Co97": 1.86, "C154": -0.02, "O155": 0.12, "H159": -0.01}, "work_function_eV": 2.89, "dipole_e_Å": 1.84}, {"state": "the path's end", "is": "a minimum", "energy_eV": 0.76, "lengths_Å": {"C154–H159": 2.24, "H159–Co92": 1.61, "O155–Co92": 2.1, "O155–Co93": 2.0, "O155–Co97": 2.0}, "bonded_neighbours_Å": {"Co92": "H159 1.61, C154 1.99, O155 2.10, 9 Co at 2.43 to 2.59", "Co93": "O155 2.00, 9 Co at 2.37 to 2.56", "Co97": "O155 2.00, 9 Co at 2.37 to 2.56", "C154": "H160 1.09, O155 1.36, C153 1.49, Co92 1.99", "O155": "C154 1.36, Co93 2.00, Co97 2.00, Co92 2.10", "H159": "Co92 1.61, Co105 1.74, Co101 1.76"}, "bader_charges_e": {"Co92": 0.23, "Co93": 0.17, "Co97": 0.17, "C154": 0.49, "O155": -1.16, "H159": -0.29}, "moments_muB": {"cell": 202.27, "Co92": 1.34, "Co93": 1.84, "Co97": 1.86, "C154": -0.08, "O155": 0.08, "H159": -0.01}, "work_function_eV": 2.93, "dipole_e_Å": 1.81, "other_bonds_since_the_reactants": "Co92–C154, Co101–H159 and Co105–H159 formed"}, {"state": "the surface after the step", "is": "a minimum", "lengths_Å": {"H159–Co92": 1.7}, "bonded_neighbours_Å": {"Co92": "H159 1.70, 9 Co at 2.39 to 2.47", "Co93": "9 Co at 2.37 to 2.52", "Co97": "9 Co at 2.38 to 2.46", "H159": "Co92 1.70, Co101 1.77, Co105 1.78"}, "bader_charges_e": {"Co92": 0.05, "Co93": -0.02, "Co97": -0.03, "H159": -0.37}, "moments_muB": {"cell": 202.73, "Co92": 1.74, "Co93": 1.82, "Co97": 1.84, "H159": 0.0}, "work_function_eV": 3.05, "cell's_moment_by_method_muB": {"r²SCAN+rVV10": 202.7, "rev-vdW-DF2": 187.0, "optB88-vdW": 186.2, "RPBE": 189.4}, "dipole_e_Å": 1.71, "other_bonds_since_the_reactants": "Co101–H159 and Co105–H159 formed"}, {"state": "the leaving gas", "is": "a molecule of C₂H₄O", "bonded_neighbours_Å": {"C154": "H160 1.11, O155 1.20, C153 1.50", "O155": "C154 1.20"}, "bader_charges_e": {"C154": 1.09, "O155": -1.17}, "homo_lumo_gap_eV": {"r²SCAN+rVV10": 4.53}}], "vibrations_at_its_top": {"method": "r²SCAN+rVV10, harmonic, with imaginary wavenumbers written as negative", "moving_atoms": "C2H5CoO", "zero_point_energy_less_the_reactants_eV": -0.19, "wavenumbers_per_cm": [3111, 3090, 3063, 2994, 1750, 1461, 1454, 1381, 1352, 1189, 1125, 1068, 971, 889, 513, 495, 363, 343, 285, 252, 218, 202, 182, 143, 137, 110, -880]}, "positions_Å": {"the saddle": "Co92 6.97 9.92 12.14; Co93 7.41 12.39 12.00; Co97 9.36 10.75 12.02; C153 7.91 9.41 15.12; C154 7.20 10.33 14.17; O155 8.02 11.16 13.47; H156 8.65 8.82 14.58; H157 7.20 8.75 15.61; H158 8.42 10.01 15.88; H159 6.28 9.24 13.37; H160 6.36 10.87 14.61", "the surface after the step": "Co92 7.01 9.95 11.99; Co93 7.44 12.33 11.94; Co97 9.31 10.76 11.95; Co101 4.70 9.11 12.15; Co105 6.59 7.60 12.09; H159 6.17 9.00 13.12"}}, {"sort": "O–C scission", "equation": "C₂H₅O* → C₂H₅* + O*", "reacting_bonds": {"where_the_path's_search_began": "with the C brought to a Co atom bonded to nine Co and one O, for the first molecule that was tried", "bonds_to_break": ["O155–C154"], "pairs_that_the_search_drew_together": ["C154–Co92"]}, "outcome": "One saddle was found on the path.", "values": [{"quantity": "energy of the highest saddle, from the surface before it", "eV": {"r²SCAN+rVV10": 1.45, "optB88-vdW": 1.33, "rev-vdW-DF2": 1.32, "RPBE": 1.44}}, {"quantity": "reaction energy with all the products on the surface, from the surface before it", "eV": {"r²SCAN+rVV10": 0.3, "optB88-vdW": 0.39, "rev-vdW-DF2": 0.36, "RPBE": 0.68}}], "states": [{"state": "the saddle", "is": "a saddle", "energy_eV": 1.45, "lengths_Å": {"O155–C154": 2.0, "C154–Co92": 2.46}, "imaginary_wavenumber_per_cm": 530, "bonded_neighbours_Å": {"Co92": "O155 1.96, 9 Co at 2.38 to 2.53", "C154": "H160 1.08, H159 1.09, C153 1.48", "O155": "Co97 1.88, Co93 1.89, Co92 1.96"}, "bader_charges_e": {"Co92": 0.23, "C154": 0.01, "O155": -0.99}, "moments_muB": {"cell": 202.43, "Co92": 1.79, "C154": -0.23, "O155": 0.15}, "work_function_eV": 2.96, "dipole_e_Å": 1.78}, {"state": "the path's end", "is": "a minimum", "energy_eV": 0.3, "lengths_Å": {"O155–C154": 2.8, "C154–Co92": 2.12}, "bonded_neighbours_Å": {"Co92": "O155 1.95, C154 2.12, 9 Co at 2.35 to 2.59", "C154": "H159 1.10, H160 1.10, C153 1.52, Co92 2.12, Co105 2.21", "O155": "Co93 1.83, Co97 1.84, Co92 1.95"}, "bader_charges_e": {"Co92": 0.37, "C154": -0.31, "O155": -1.05}, "moments_muB": {"cell": 203.41, "Co92": 1.83, "C154": 0.02, "O155": 0.24}, "work_function_eV": 3.1, "dipole_e_Å": 1.67, "other_bonds_since_the_reactants": "Co105–C154 formed"}]}], "other_sorts_that_were_searched": [{"sort": "loss of an alkene", "equation": "C₂H₅O* → C₂H₄ + O* + H*", "outcome": "The potential ranked it behind those above, so DFT didn't follow it."}], "rates": {"about": "Rates are by transition-state theory, from each named method's energies on r²SCAN+rVV10's structures, with a value for each temperature. The spread is the range of the methods' logarithms. rev-vdW-DF2 and optB88-vdW are close kin, so their agreement shows little. Gases are ideal, with their translation, rigid rotation, symmetry number and spin. Calculated vibrations are r²SCAN+rVV10's harmonic ones, of the whole molecule and of the surface's light atoms that it engages. A small imaginary one counts as real, and any under 50 cm⁻¹ is raised to that. Estimated vibrations come from a rule of ours, which turns a gas's rigid motions into soft vibrations and is fitted to calculated ones, so their prefactors are only typical ones. On 919 calculated states, most of them outside that fit, it misses the free energy's thermal part by 12% on average (about 13-fold in a rate at 280 °C), and by far more with bulky ligands, so it's shifted to match a like calculated state where there is one. Every site is taken to cover 0.2 nm², to match the calculated one, to ignore its neighbours and to trap each molecule that strikes it while it's empty. Desorption follows from that by detailed balance. “At once” marks a constant over kT/h, about 10¹³ s⁻¹, where this theory fails and no spread is given. A reaction's rate is how fast an unreacted site is converted for good, if that were its only reaction. A product can fall back until its by-product leaves, or until a further step uses it up, which is assumed to take a second. Only the time that a site spends unreacted is counted, so a rate can exceed that step's. A layer's group that leaves as a molecule counts as lost only once it's in the gas. Tunnelling, other conformers and a weakly bound molecule's free gliding are left out, so the spread isn't the whole error. These are single steps on an ideal face, and not rates of growth.", "celsius": [150, 250, 350, 450], "reactions": [{"equation": "C₂H₅O* → C₂H₄O + H*", "vibrations": "calculated", "over_its_transition_state": {"log10_prefactor_per_second_at_250_C": 13.1, "arrhenius_activation_energy_eV_at_250_C": {"r²SCAN+rVV10": 0.83, "rev-vdW-DF2": 0.82, "optB88-vdW": 0.93}, "log10_rate_constant_per_second": {"r²SCAN+rVV10": [3.2, 5.1, 6.4, 7.4], "rev-vdW-DF2": [3.4, 5.2, 6.5, 7.4], "optB88-vdW": [2.0, 4.2, 5.6, 6.7], "spread": [1.4, 1.0, 0.9, 0.7]}}, "log10_reverse_rate_constant_per_second": {"r²SCAN+rVV10": [11.2, 11.7, 12.0, 12.3], "rev-vdW-DF2": [10.4, 11.0, 11.5, 11.8], "optB88-vdW": [10.2, 10.9, 11.3, 11.7], "spread": [1.0, 0.8, 0.7, 0.6]}, "desorption_of_its_by_product": {"log10_rate_constant_per_second": {"r²SCAN+rVV10": [12.6, "at once", "at once", "at once"], "rev-vdW-DF2": ["at once", "at once", "at once", "at once"], "optB88-vdW": ["at once", "at once", "at once", "at once"]}}, "log10_rate_per_site_per_second_if_it_were_the_only_reaction": {"r²SCAN+rVV10": [3.2, 5.1, 6.4, 7.4], "rev-vdW-DF2": [3.4, 5.2, 6.5, 7.4], "optB88-vdW": [2.0, 4.2, 5.6, 6.7], "spread": [1.4, 1.0, 0.9, 0.7]}}, {"equation": "C₂H₅O* → C₂H₅* + O*", "note": "By r²SCAN+rVV10 at 250 °C its product mostly falls back, so its rate rests on the assumed further step, and would be higher if that is quicker, as when its parts move apart on the metal or one of them desorbs.", "vibrations": "estimated", "over_its_transition_state": {"log10_prefactor_per_second_at_250_C": 13.1, "log10_rate_constant_per_second": {"r²SCAN+rVV10": [-3.1, 0.0, 2.1, 3.7], "rev-vdW-DF2": [-1.5, 1.3, 3.2, 4.6], "optB88-vdW": [-1.7, 1.2, 3.1, 4.5], "spread": [1.6, 1.3, 1.1, 0.9]}}, "log10_rate_per_site_per_second_if_it_were_the_only_reaction": {"r²SCAN+rVV10": [-3.2, -2.0, -1.7, -1.5], "rev-vdW-DF2": [-3.0, -2.5, -2.1, -1.9], "optB88-vdW": [-3.4, -2.8, -2.4, -2.1], "spread": [0.4, 0.8, 0.7, 0.6]}}]}, "notes_on_the_results": {"doubts": ["The layer is crowded, in that its weakest molecule gains 0.6 eV less than a lone one in r²SCAN+rVV10. Any one molecule's loss can relieve that, so a fast loss may only thin the layer.", "In C₂H₅O* → C₂H₅* + O* nothing was followed to the gas. Its products lie where the path ended, which may be far above their lowest places. So the molecule may decompose nearly as fast as it crosses that top."]}, "run_times": ["r²SCAN+rVV10 relaxation in our DFT code, with the learned potential PET-MAD choosing the steps, 2 runs (169 to 176 atoms): 1,128 to 1,151 s each on 32 vCPUs (AMD EPYC, Intel Xeon).", "r²SCAN+rVV10 single point in our DFT code, with a search for lower electronic states, 8 runs (169 to 176 atoms): 404 to 1,573 s each on 32 vCPUs (AMD EPYC, Intel Xeon).", "search for the step's paths with the learned potential PET-MAD and D3(BJ), 3 runs (176 atoms): 2,746 to 5,365 s each on 32 vCPUs (AMD EPYC, Intel Xeon).", "r²SCAN+rVV10 search for saddles and their ends in our DFT code, with the learned potential PET-MAD choosing the steps, 2 runs (176 atoms): 7,111 to 27,991 s each on 32 vCPUs (AMD EPYC, Intel Xeon).", "r²SCAN+rVV10 relaxation of a molecule in our DFT code, with the learned potential PET-MAD choosing the steps (7 atoms): 115 s on 8 vCPUs (Intel Xeon).", "r²SCAN+rVV10 single point of a molecule in our DFT code, with a search for lower electronic states (7 atoms): 43 s on 8 vCPUs (Intel Xeon).", "rev-vdW-DF2 single point of a molecule in our DFT code, with a search for lower electronic states (7 atoms): 20 s on 8 vCPUs (Intel Xeon).", "optB88-vdW single point of a molecule in our DFT code, with a search for lower electronic states (7 atoms): 21 s on 8 vCPUs (Intel Xeon).", "RPBE single point of a molecule in our DFT code, with a search for lower electronic states (7 atoms): 12 s on 8 vCPUs (Intel Xeon).", "rev-vdW-DF2 single point in our DFT code, with a search for lower electronic states (176 atoms): 320 s on 32 vCPUs (Intel Xeon).", "optB88-vdW single point in our DFT code, with a search for lower electronic states (176 atoms): 739 s on 32 vCPUs (Intel Xeon).", "RPBE single point in our DFT code, with a search for lower electronic states (176 atoms): 818 s on 32 vCPUs (Intel Xeon).", "rev-vdW-DF2 single points on 3 structures in our DFT code, with a search for lower electronic states (176 atoms): 1,069 s on 32 vCPUs (AMD EPYC).", "optB88-vdW single points on 3 structures in our DFT code, with a search for lower electronic states (176 atoms): 756 s on 32 vCPUs (AMD EPYC).", "RPBE single points on 3 structures in our DFT code, with a search for lower electronic states (176 atoms): 739 s on 32 vCPUs (AMD EPYC).", "rev-vdW-DF2 single points on 2 structures in our DFT code, with a search for lower electronic states (176 atoms): 842 s on 32 vCPUs (Intel Xeon).", "optB88-vdW single points on 2 structures in our DFT code, with a search for lower electronic states (176 atoms): 568 s on 32 vCPUs (AMD EPYC).", "RPBE single points on 2 structures in our DFT code, with a search for lower electronic states (176 atoms): 816 s on 32 vCPUs (Intel Xeon).", "r²SCAN+rVV10 force constants by finite differences in our DFT code, 5 runs (169 to 176 atoms): 702 to 11,341 s each on 32 vCPUs (AMD EPYC, Intel Xeon).", "r²SCAN+rVV10 force constants by finite differences in our DFT code (7 atoms): 224 s on 8 vCPUs (Intel Xeon)."]}